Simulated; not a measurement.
{"formula": "Y2NiPt", "space_group": "Pmc2_1", "property": "Bader charges", "method": {"name": "r²SCAN, with Bader's analysis of the density", "program": "our DFT code", "known_error": "In our tests on over 100 crystals, our DFT code's and VASP's mean charges of an element differed by 0.01 e in the median, and by about 0.3 e at most, in perchlorates, where our DFT code's match a calculation with all the electrons."}, "notes": ["A Bader charge is not an oxidation state: in a salt it's usually smaller, and in an alloy it also counts how the atoms share the space.", "Our own script averages the atoms' charges, and gives any maximum of the density on a bond between two like atoms of a non-metal or metalloid to those atoms.", "Electrons between the atoms, as in an electride, count as an atom's unless the density has a maximum there.", "The values leave out spin–orbit coupling."], "values": {"mean_charges_e": {"Y": 1.62, "Ni": -1.26, "Pt": -1.99}, "mean_basin_volumes_Å3": {"Y": 16.1, "Ni": 22.9, "Pt": 29.6}}, "structure": {"cell": {"a": 4.292, "b": 5.501, "c": 7.177}, "sites": [["Y", "2a", 0, 0.1186, 0], ["Y", "2b", 0.5, 0.3837, 0.3605], ["Ni", "2a", 0, 0.3872, 0.6391], ["Pt", "2b", 0.5, 0.1191, 0.7178]], "relaxed_in": "r²SCAN", "starting_structure": "a calculated one from the Open Quantum Materials Database"}, "ground_state": {"method": "r²SCAN", "program": "our DFT code", "energy_above_hull_meV_per_atom": 0, "magnetic_order": "none"}, "run_times": {"this_property": ["Our DFT code, r²SCAN single point with Bader charges (8 atoms, 504 k-points): 67 s on 4 vCPUs (Intel Xeon)."]}}